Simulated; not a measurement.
{"title": "On ZnF₂(110), SOCl₂ hands one Cl to one Zn atom, and leaves with one of the surface's halogen atoms", "sort": "barrier of a ligand exchange", "process": "A model of a step in thermal atomic layer etching. Materials and reagents are varied systematically, so this pair needn't be a known or workable etch.", "equation": "F* + SOCl₂ → Cl* + SOFCl", "notation": "A star marks what is bound to the surface. Each gas is the one written molecule, though some would condense or form dimers, as those of Al and Ga do strongly.", "surface": "ZnF₂(110). The reacting atom is one of the top Zn atoms, chosen for its low coordination. It starts with 5 F as neighbours, of which no F is terminal. Only paths that hand the ligand to that atom were searched.", "series": [{"series": "On fluorides and fluorinated surfaces, SOCl₂ hands one Cl to a metal atom, and leaves with one of the surface's halogen atoms", "what_changes": "the surface", "here": "ZnF₂(110)"}, {"series": "On the (110) face of a rutile difluoride, SOCl₂ hands one Cl to a metal atom, and leaves with one of the surface's halogen atoms", "what_changes": "the compound", "here": "ZnF₂"}, {"series": "On ZnF₂(110), a reagent hands one Cl to one Zn atom, and leaves with one of the surface's halogen atoms", "what_changes": "the reagent", "here": "SOCl₂"}], "method": {"slab": "The slab was cut from the crystal, at r²SCAN+rVV10's lattice, as a stoichiometric and nonpolar one whose ending the learned potential PET-MAD chose. Both its sides were relaxed in r²SCAN+rVV10 before its lowest atoms were held. For this record DFT relaxed all but the 40 held atoms of the slab's 144 (Zn₄₈F₉₆), in a periodic cell of 13.24 by 14.13 Å at 62° (1.65 nm²) that is 25 Å high.", "dft": "Plane-wave PAW DFT, with a cutoff of 570 eV (around which the plane waves fade out), the Γ point alone, Gaussian smearing of 0.02 eV and a dipole correction. Each gas is one molecule in a box, at the same cutoff. Structures were converged on r²SCAN+rVV10's own forces, to 0.03 eV/Å unless a doubt says otherwise, by our optimiser, in which a learned potential only chooses the next point. Each energy is then a single point with a search for lower electronic states, magnetic ones included. The values in HSE06-D3(BJ), rev-vdW-DF2, RPBE and ωB97M-V are such single points on r²SCAN+rVV10's structures, and not those methods' own minima or saddles. RPBE has no dispersion term, so can put a state that dispersion binds, as it does a large adsorbed molecule, far too high.", "search": "Paths were searched with the potential PET-MAD (PET-MAD-S 1.6, learned from r²SCAN without spin), with D3(BJ) added. From 32 choices of reacting atoms it relaxed 300 poses with the bonds half made, tried to climb from 55 of them to saddles, and drove the bonds from 30 other starts, and found 41 paths, repeats included. The choices were of these sorts: S goes to a bridging F that isn't bonded to that Zn atom; S goes to a bridging F of the same Zn atom. 5 of the lowest paths were then tried in the DFT run that was kept. The record gives one that runs downhill from the gas if there is one, and otherwise the lowest, preferring those without side reactions. Each saddle has a negative curvature in DFT, and was followed down on both sides. A lower path, or another reaction altogether, may exist. Any barrier between the gas and the path's start wasn't searched for in DFT. Where a path's products lie above its saddle, it was ranked mostly by their energy in the potential. The potential also searched for deeper bound states, from about 30 starts in which the ligand had already passed.", "zero_point_terms": "They are harmonic, from the vibrations of 13 atoms at and around the reacting bonds, with all the others held.", "warnings": "The optimiser's points go through the program's interface for dynamics, which can warn of a trajectory's energy whenever the search jumps to an unrelated structure. A real change of electronic state at a given structure shows against its single point, and is then listed as a doubt."}, "known_errors": ["This sort missed our check against the temperatures at which chlorosilanes begin to exchange Cl for F on fluoride powders, which tests only an order. Over 14 cases, the path's highest point over the free reagent in r²SCAN+rVV10 put 16 of 22 like pairs (73%) in the measured order, where the mark was 75% and chance gives 50%. No other reagent or sort of surface was tested. Si(CH₃)₄, which doesn't react, lay above SiCl₄ on 5 of the 5 fluorides that have both values, where the mark was 5 of 6. No single step's measured barrier was found.", "A search with twice the effort and another seed led DFT to a highest saddle or a product over 0.1 eV lower in 8 of 28 repeated cases (by up to 1.19 eV), and to another sort of outcome in 3. On bare oxides alone, it found a lower one in 4 of 7. A finer k-mesh changed 14 cases' energies by 0.003 eV on average (0.4% of their mean size), and by at most 0.01.", "Molecules and crystals passed our check of the changes between like cases, against measured or tabulated enthalpies, which include the vibrations that these energies lack. r²SCAN+rVV10's mean errors, with their shares of the enthalpies' mean size, were 0.17 eV (5%) for 19 sublimations of halides, 0.10 eV (9%) for 13 gaseous dimers and adducts, 0.31 eV (33%) for 9 gas reactions that each exchange two to four F for Cl (half of it from InF₃ alone) and 0.33 eV (35%) for 4 reactions that form gaseous acetylacetonates. In the first two groups its values mostly lie above the enthalpies. On r²SCAN+rVV10's structures the four shares were 4, 8, 50 and 52% in HSE06-D3(BJ); 11, 10, 39 and 46% in rev-vdW-DF2; 43, 42, 41 and 53% in RPBE; 4, 5, 35 and 24% in ωB97M-V.", "Energies are electronic ones, extrapolated to no smearing, with no zero-point, thermal or entropy terms and no spin–orbit coupling. They hold for this slab and coverage, and the slab's size wasn't varied for this case."], "doubts": ["Some of these results are doubtful; see the notes after them."], "reacting_bonds": {"site_and_mechanism": "S goes to a bridging F that isn't bonded to that Zn atom", "bonds_to_form": ["Cl148–Zn43", "S145–F134"], "bonds_to_break": ["S145–Cl148"]}, "outcome": "One saddle was found on the path. This path's largest rise is from intermediate 1 to the products apart. Off this path, a larger rise is the leaving molecule's desorption (with any later settling of the surface), after the exchange, from the most strongly bound state that a separate search found.", "values": [{"quantity": "barrier", "definition": "The energy of the saddle less that of intermediate 1.", "eV": {"r²SCAN+rVV10": 0.86, "HSE06-D3(BJ)": 0.84, "rev-vdW-DF2": 0.71, "RPBE": 0.45, "ωB97M-V": 0.84}, "agreement": "The slab's 4 methods with dispersion span 0.15 eV, or 17% of r²SCAN+rVV10's value.", "zero_point_term_to_add_eV": {"r²SCAN+rVV10": -0.03}}, {"quantity": "saddle's energy from the gas", "definition": "The energy of the saddle less that of the reactants apart. It's negative where the saddle lies below the gas's level.", "eV": {"r²SCAN+rVV10": -0.28, "HSE06-D3(BJ)": -0.06, "rev-vdW-DF2": -0.18, "RPBE": 0.66, "ωB97M-V": -0.13}, "agreement": "The slab's 4 methods with dispersion agree on the sign, and span 0.22 eV, or 79% of r²SCAN+rVV10's value. RPBE, without dispersion, has the opposite sign to r²SCAN+rVV10.", "zero_point_term_to_add_eV": {"r²SCAN+rVV10": 0.0}}, {"quantity": "reverse barrier", "definition": "The energy of the saddle less that of the path's end.", "eV": {"r²SCAN+rVV10": 0.24, "HSE06-D3(BJ)": 0.32, "rev-vdW-DF2": 0.11, "RPBE": 0.07, "ωB97M-V": 0.37}, "agreement": "The slab's 4 methods with dispersion span 0.26 eV, or 108% of r²SCAN+rVV10's value.", "zero_point_term_to_add_eV": {"r²SCAN+rVV10": -0.02}}, {"quantity": "largest rise", "definition": "Each method's own largest rise from one state to a later one, between the reactants and the products, among the path's states that it calculated. In r²SCAN+rVV10 it's from intermediate 1 to the products apart.", "eV": {"r²SCAN+rVV10": 0.99, "HSE06-D3(BJ)": 0.84, "rev-vdW-DF2": 0.82, "RPBE": 0.66, "ωB97M-V": 0.84}, "agreement": "The slab's 4 methods with dispersion span 0.17 eV, or 17% of r²SCAN+rVV10's value.", "zero_point_term_to_add_eV": {"r²SCAN+rVV10": -0.02}}, {"quantity": "adsorption energy", "definition": "The energy of intermediate 1 less that of the reactants apart. It's negative where the gas binds, before it reacts. Only places near the reacting sites were searched.", "eV": {"r²SCAN+rVV10": -1.14, "HSE06-D3(BJ)": -0.9, "rev-vdW-DF2": -0.89, "RPBE": 0.21, "ωB97M-V": -0.97}, "agreement": "The slab's 4 methods with dispersion agree on the sign, and span 0.25 eV, or 22% of r²SCAN+rVV10's value. RPBE, without dispersion, has the opposite sign to r²SCAN+rVV10.", "zero_point_term_to_add_eV": {"r²SCAN+rVV10": 0.03}}, {"quantity": "reaction energy", "definition": "The energy of the products apart less that of the reactants apart. It's negative where the step releases energy. The surface after was relaxed from this path's end, and may not be in its lowest form.", "eV": {"r²SCAN+rVV10": -0.16, "HSE06-D3(BJ)": -0.22, "rev-vdW-DF2": -0.08, "RPBE": 0.06, "ωB97M-V": -0.27}, "agreement": "The slab's 4 methods with dispersion agree on the sign, and span 0.19 eV, or 119% of r²SCAN+rVV10's value. RPBE, without dispersion, has the opposite sign to r²SCAN+rVV10.", "zero_point_term_to_add_eV": {"r²SCAN+rVV10": 0.0}}, {"quantity": "reaction energy before anything leaves", "definition": "The energy of the path's end less that of the reactants apart.", "eV": {"r²SCAN+rVV10": -0.52, "HSE06-D3(BJ)": -0.38, "rev-vdW-DF2": -0.29, "RPBE": 0.59, "ωB97M-V": -0.49}, "agreement": "The slab's 4 methods with dispersion agree on the sign, and span 0.23 eV, or 44% of r²SCAN+rVV10's value. RPBE, without dispersion, has the opposite sign to r²SCAN+rVV10.", "zero_point_term_to_add_eV": {"r²SCAN+rVV10": 0.02}}, {"quantity": "desorption energy of what leaves", "definition": "The energy of the products apart less that of the path's end. It includes the surface's relaxation afterwards, and no barrier to it was searched for.", "eV": {"r²SCAN+rVV10": 0.36, "HSE06-D3(BJ)": 0.17, "rev-vdW-DF2": 0.22, "RPBE": -0.53, "ωB97M-V": 0.22}, "agreement": "The slab's 4 methods with dispersion agree on the sign, and span 0.19 eV, or 53% of r²SCAN+rVV10's value. RPBE, without dispersion, has the opposite sign to r²SCAN+rVV10.", "zero_point_term_to_add_eV": {"r²SCAN+rVV10": -0.01}}, {"quantity": "reaction energy once the surface has settled", "definition": "The same equation's energy, with the surface after in the lowest form that a separate search found for the ligand on that atom. It was relaxed by DFT, at a cutoff of 570 eV throughout, and no path to it was calculated. This record's doubts don't cover that form.", "eV": {"r²SCAN+rVV10": -0.31, "rev-vdW-DF2": -0.27, "RPBE": -0.07, "HSE06-D3(BJ)": -0.32, "ωB97M-V": -0.45}, "agreement": "The slab's 4 methods with dispersion agree on the sign, and span 0.18 eV, or 58% of r²SCAN+rVV10's value. RPBE, without dispersion, has the same sign as r²SCAN+rVV10."}, {"quantity": "energy of the deepest bound state that a separate search found", "definition": "From the reactants apart. The potential proposed it, and DFT relaxed it. The way into it wasn't calculated. In it the exchange is done, and the molecule that is to leave is still adsorbed. It has the bonds Zn36–Cl148 2.32, Zn38–Cl148 2.31, Zn42–O146 2.18, Zn43–Cl147 2.58, F134–S145 1.58, S145–O146 1.45 and S145–Cl147 2.15 Å.", "eV": {"r²SCAN+rVV10": -1.45, "HSE06-D3(BJ)": -1.3, "rev-vdW-DF2": -1.08, "RPBE": 0.08, "ωB97M-V": -1.49}, "agreement": "The slab's 4 methods with dispersion agree on the sign, and span 0.41 eV, or 28% of r²SCAN+rVV10's value. RPBE, without dispersion, has the opposite sign to r²SCAN+rVV10."}, {"quantity": "rise from that state", "definition": "The energy of the leaving gas and the surface that this state leaves (which is lower than the surface after the step), less that state's. It is the leaving molecule's desorption (with any later settling of the surface), after the exchange, from the most strongly bound state that a separate search found. It matters only if the molecule reaches that state. The other values count from the path's own states.", "eV": {"r²SCAN+rVV10": 1.12, "HSE06-D3(BJ)": 0.91, "rev-vdW-DF2": 0.82, "RPBE": -0.18, "ωB97M-V": 1.05}, "agreement": "The slab's 4 methods with dispersion span 0.30 eV, or 27% of r²SCAN+rVV10's value. RPBE, without dispersion, has the opposite sign to r²SCAN+rVV10."}], "rate_constants": {"about": "log₁₀ of rates in s⁻¹ over one saddle at one site, by harmonic transition-state theory. Each takes its method's energies, and r²SCAN+rVV10's quantum vibrations of the atoms that the zero-point terms cover, with those under 50 cm⁻¹ raised to that. The spread is that of the methods with dispersion. It isn't the whole error, since tunnelling, other paths, anharmonic motion and the other atoms' entropy are left out. None is given where a barrier is too low for the theory, or from a molecule that the method binds by under 3kT. They haven't been checked against measurements, and aren't rates of growth or etching.", "tables": [{"of": "From the gas over the saddle. It's for a free site and an ideal gas at 1 Torr, and holds while adsorbed molecules mostly desorb again. None is given where they would mostly fill the site. The products lie above this saddle, so the whole step can be far slower.", "rates": [{"celsius": 150, "log10_per_second": {"r²SCAN+rVV10": null, "HSE06-D3(BJ)": 0.7, "rev-vdW-DF2": 2.2, "RPBE": -7.9, "ωB97M-V": 1.5}}, {"celsius": 250, "log10_per_second": {"r²SCAN+rVV10": 2.9, "HSE06-D3(BJ)": 0.7, "rev-vdW-DF2": 1.9, "RPBE": -6.2, "ωB97M-V": 1.4}, "spread_in_decades": 2.2}, {"celsius": 350, "log10_per_second": {"r²SCAN+rVV10": 2.6, "HSE06-D3(BJ)": 0.8, "rev-vdW-DF2": 1.8, "RPBE": -5.0, "ωB97M-V": 1.3}, "spread_in_decades": 1.8}]}, {"of": "From intermediate 1 over the saddle. The molecule can desorb instead, so this doesn't rank gases by how readily they react. The products lie above this saddle, so the whole step can be far slower.", "rates": [{"celsius": 150, "log10_per_second": {"r²SCAN+rVV10": 2.8, "HSE06-D3(BJ)": 3.1, "rev-vdW-DF2": 4.6, "RPBE": null, "ωB97M-V": 3.0}, "spread_in_decades": 1.8}, {"celsius": 250, "log10_per_second": {"r²SCAN+rVV10": 4.8, "HSE06-D3(BJ)": 5.0, "rev-vdW-DF2": 6.2, "RPBE": null, "ωB97M-V": 5.0}, "spread_in_decades": 1.4}, {"celsius": 350, "log10_per_second": {"r²SCAN+rVV10": 6.1, "HSE06-D3(BJ)": 6.3, "rev-vdW-DF2": 7.3, "RPBE": null, "ωB97M-V": 6.3}, "spread_in_decades": 1.2}]}, {"of": "Backwards from the path's end over the saddle. The molecule can desorb instead, so this doesn't rank gases by how readily they react.", "rates": [{"celsius": 150, "log10_per_second": {"r²SCAN+rVV10": 9.7, "HSE06-D3(BJ)": 8.6, "rev-vdW-DF2": 11.2, "RPBE": null, "ωB97M-V": 8.1}, "spread_in_decades": 3.1}, {"celsius": 250, "log10_per_second": {"r²SCAN+rVV10": 10.2, "HSE06-D3(BJ)": 9.3, "rev-vdW-DF2": 11.4, "RPBE": null, "ωB97M-V": 8.9}, "spread_in_decades": 2.5}, {"celsius": 350, "log10_per_second": {"r²SCAN+rVV10": 10.6, "HSE06-D3(BJ)": null, "rev-vdW-DF2": 11.6, "RPBE": null, "ωB97M-V": 9.5}}]}]}, "notes": ["Where two minima follow each other on the path, the saddle between them wasn't located. They can differ in conformation or in bonding.", "The potential also found a route to the products apart with no saddle, whose top it puts at -0.2 eV, so the gas may be able to leave without crossing this one."], "states": {"about": "All of these are r²SCAN+rVV10's, unless a key names another method. An atom's number is its place in the cell, and a bonded neighbour is any atom within about 1.3 times the sum of the covalent radii, which at a saddle can be a mere contact. Energies count from the surface before the step, with any arriving gas far away. An imaginary wavenumber is from DFT's curvature along a direction that the optimiser's model gave, so its size is a lower limit. Stiff vibrations are the harmonic ones above 1300 cm⁻¹, of the atoms around the reacting bonds alone. A slab's gap and edges are those of the whole thin slab at its k-points, surface states and underside included, so they aren't the material's own. Where a molecule has no bound empty level, its LUMO is a state of its box. The dipole is the whole cell's, and is positive where its positive end is on top.", "in_order": [{"state": "the surface before the step", "is": "a minimum", "bonded_neighbours_Å": {"Zn43": "F87 1.96, F100 2.00, F97 2.00, F120 2.00, F123 2.00", "F134": "Zn36 1.93, Zn38 1.93"}, "bader_charges_e": {"Zn43": 1.52, "F134": -0.75}, "gap_eV": {"r²SCAN+rVV10": 3.8, "HSE06-D3(BJ)": 5.56}, "band_edges_from_the_vacuum_eV": {"r²SCAN+rVV10": {"highest_filled": -8.33, "lowest_empty": -4.53}, "HSE06-D3(BJ)": {"highest_filled": -9.63, "lowest_empty": -4.06}}, "dipole_e_Å": -0.01}, {"state": "the arriving gas", "is": "a molecule of SOCl₂", "lengths_Å": {"S145–Cl148": 2.09}, "bonded_neighbours_Å": {"S145": "O146 1.44, Cl147 2.09, Cl148 2.09", "Cl148": "S145 2.09"}, "bader_charges_e": {"S145": 1.76, "Cl148": -0.27}, "homo_lumo_gap_eV": {"r²SCAN+rVV10": 4.44, "HSE06-D3(BJ)": 5.38}}, {"state": "the path's start", "is": "a minimum", "energy_eV": -0.8, "lengths_Å": {"Cl148–Zn43": 2.46, "S145–F134": 2.68, "S145–Cl148": 2.24}}, {"state": "intermediate 1", "is": "a minimum", "energy_eV": -1.14, "lengths_Å": {"Cl148–Zn43": 2.51, "S145–F134": 2.76, "S145–Cl148": 2.19}, "stiff_vibrations_per_cm": [1314], "bonded_neighbours_Å": {"Zn43": "F87 2.00, F100 2.01, F97 2.01, F123 2.04, F120 2.04, Cl148 2.51", "F134": "Zn36 1.97, Zn38 1.98", "S145": "O146 1.43, Cl147 2.19, Cl148 2.19", "Cl148": "S145 2.19, Zn43 2.51"}, "bader_charges_e": {"Zn43": 1.49, "F134": -0.76, "S145": 1.88, "Cl148": -0.29}, "gap_eV": {"r²SCAN+rVV10": 3.41, "HSE06-D3(BJ)": 5.08}, "dipole_e_Å": 0.23, "other_bonds_since_the_reactants": "Zn44–Cl147 formed"}, {"state": "the saddle", "is": "a saddle", "energy_eV": -0.28, "lengths_Å": {"Cl148–Zn43": 2.25, "S145–F134": 2.02, "S145–Cl148": 2.72}, "angles_deg": {"S145–Cl148–Zn43": 94, "Cl148–S145–F134": 114}, "imaginary_wavenumber_per_cm": 65, "stiff_vibrations_per_cm": [1318], "bonded_neighbours_Å": {"Zn43": "F97 2.05, F100 2.06, F87 2.09, F120 2.12, F123 2.12, Cl148 2.25", "F134": "S145 2.02, Zn38 2.13, Zn36 2.14", "S145": "O146 1.42, F134 2.02, Cl147 2.07", "Cl148": "Zn43 2.25"}, "bader_charges_e": {"Zn43": 1.45, "F134": -0.66, "S145": 1.96, "Cl148": -0.55}, "gap_eV": {"r²SCAN+rVV10": 2.51, "HSE06-D3(BJ)": 3.38}, "dipole_e_Å": 0.14}, {"state": "the path's end", "is": "a minimum", "energy_eV": -0.52, "lengths_Å": {"Cl148–Zn43": 2.22, "S145–F134": 1.75, "S145–Cl148": 2.95}, "stiff_vibrations_per_cm": [1334], "bonded_neighbours_Å": {"Zn43": "F97 2.06, F100 2.07, F120 2.12, F87 2.12, F123 2.13, Cl148 2.22", "F134": "S145 1.75, Zn36 2.27, Zn38 2.28", "S145": "O146 1.42, F134 1.75, Cl147 2.14", "Cl148": "Zn43 2.22"}, "bader_charges_e": {"Zn43": 1.44, "F134": -0.66, "S145": 2.11, "Cl148": -0.61}, "gap_eV": {"r²SCAN+rVV10": 3.2, "HSE06-D3(BJ)": 4.26}, "dipole_e_Å": -0.01}, {"state": "the surface after the step", "is": "a minimum", "lengths_Å": {"Cl148–Zn43": 2.65}, "bonded_neighbours_Å": {"Zn43": "F87 2.02, F123 2.04, F120 2.04, F100 2.07, F97 2.07, Cl148 2.65", "Cl148": "Zn36 2.41, Zn38 2.41, Zn43 2.65"}, "bader_charges_e": {"Zn43": 1.49, "Cl148": -0.61}, "gap_eV": {"r²SCAN+rVV10": 3.81, "HSE06-D3(BJ)": 5.36}, "band_edges_from_the_vacuum_eV": {"r²SCAN+rVV10": {"highest_filled": -8.29, "lowest_empty": -4.48}, "HSE06-D3(BJ)": {"highest_filled": -9.37, "lowest_empty": -4.01}}, "dipole_e_Å": 0.03, "other_bonds_since_the_reactants": "Zn36–Cl148 and Zn38–Cl148 formed"}, {"state": "the leaving gas", "is": "a molecule of SOClF", "lengths_Å": {"S145–F134": 1.61}, "stiff_vibrations_per_cm": [1303], "bonded_neighbours_Å": {"F134": "S145 1.61", "S145": "O146 1.43, F134 1.61, Cl147 2.09"}, "bader_charges_e": {"F134": -0.67, "S145": 2.22}, "homo_lumo_gap_eV": {"r²SCAN+rVV10": 5.14, "HSE06-D3(BJ)": 6.18}}]}, "structures": {"about": "Positions in Å of the reacting groups and the atoms that hold them, with the vacuum along +z. The minima and saddles are r²SCAN+rVV10's. The slab is periodic in its plane, so two bonded atoms may be printed a cell apart.", "the path's start": "Zn36 6.69 4.67 13.96; Zn38 6.69 7.81 13.94; Zn43 10.02 6.24 13.93; F87 9.84 6.24 11.92; F97 11.24 4.63 13.76; F100 11.25 7.86 13.74; F120 8.76 4.65 14.07; F123 8.76 7.85 14.06; F134 6.68 6.25 15.13; S145 8.33 6.15 17.24; O146 8.03 4.75 17.26; Cl147 8.93 6.69 19.15; Cl148 10.38 6.32 16.36", "the saddle": "Zn36 6.68 4.61 13.85; Zn38 6.68 7.87 13.82; Zn43 10.09 6.25 14.06; F87 9.85 6.24 11.98; F97 11.25 4.59 13.71; F100 11.26 7.90 13.69; F120 8.70 4.65 14.03; F123 8.70 7.84 14.02; F134 6.52 6.26 15.20; S145 7.70 6.43 16.83; O146 7.61 5.11 17.35; Cl147 6.46 7.61 18.01; Cl148 10.36 6.29 16.30", "the path's end": "Zn36 6.66 4.53 13.76; Zn38 6.65 7.93 13.69; Zn43 9.93 6.26 14.10; F87 9.88 6.23 11.98; F97 11.19 4.63 13.88; F100 11.21 7.87 13.80; F120 8.64 4.60 13.87; F123 8.63 7.90 13.73; F134 6.68 6.26 15.23; S145 6.74 6.51 16.96; O146 6.84 5.22 17.53; Cl147 4.65 6.97 16.96; Cl148 9.60 6.49 16.28", "the deeper bound state": "Zn36 6.69 4.64 14.00; Zn38 6.67 7.85 14.01; Zn42 9.98 3.10 13.88; Zn43 9.97 6.26 13.87; F87 9.85 6.26 11.89; F97 11.26 4.70 13.79; F100 11.23 7.84 13.83; F120 8.74 4.67 13.95; F123 8.75 7.86 14.07; F134 10.99 4.16 18.14; S145 11.20 4.31 16.58; O146 10.34 3.30 16.02; Cl147 10.08 6.14 16.44; Cl148 6.50 6.24 15.66"}, "notes_on_the_results": {"doubts": ["This path leaves the surface 0.15 eV above its lowest form, so its reaction energy, and any rise to its products, overstate what the exchange has to cost."]}, "run_times": ["search for a molecule's low forms with the learned potential OrbMol-v2, 2 runs (4 atoms): 10 to 12 s each on 8 vCPUs (AMD EPYC).", "search for the step's paths with the learned potential PET-MAD and D3(BJ), 2 runs (148 atoms): 4,445 to 9,736 s each on 16 vCPUs (AMD EPYC).", "r²SCAN+rVV10 relaxation, with the learned potential PET-MAD choosing the steps, 18 runs (144 to 148 atoms): 40 to 468 s each on 16 vCPUs (AMD EPYC, AMD EPYC 9755, Intel Xeon, Intel Xeon 6975P-C).", "r²SCAN+rVV10 single point, with a search for lower electronic states, 22 runs (144 to 148 atoms): 64 to 202 s each on 16 vCPUs (AMD EPYC, AMD EPYC 9755, Intel Xeon, Intel Xeon 6975P-C).", "r²SCAN+rVV10 relaxation of a molecule in the DFT code, with the learned potential PET-MAD choosing the steps, 4 runs (4 atoms): 16 to 32 s each on 8 vCPUs (AMD EPYC, AMD EPYC 9755).", "r²SCAN+rVV10 single point of a molecule in the DFT code, with a search for lower electronic states, 6 runs (4 atoms): 19 to 64 s each on 8 vCPUs (AMD EPYC, AMD EPYC 9755).", "r²SCAN+rVV10 search for saddles and their ends in the DFT code, with the learned potential PET-MAD choosing the steps, 2 runs (148 atoms): 3,929 to 10,723 s each on 16 vCPUs (AMD EPYC, Intel Xeon 6975P-C).", "search for the lowest product with the learned potential PET-MAD and D3(BJ) (148 atoms): 271 s on 16 vCPUs (Intel Xeon).", "rev-vdW-DF2 single point of a molecule in the DFT code, with a search for lower electronic states, 4 runs (4 atoms): 14 to 41 s each on 8 vCPUs (AMD EPYC).", "RPBE single point of a molecule in the DFT code, with a search for lower electronic states, 4 runs (4 atoms): 9 to 23 s each on 8 vCPUs (AMD EPYC).", "HSE06-D3(BJ) single point of a molecule in the DFT code, with a search for lower electronic states, 4 runs (4 atoms): 22 to 52 s each on 8 vCPUs (AMD EPYC).", "ωB97M-V single point of a molecule in the DFT code, with a search for lower electronic states, 4 runs (4 atoms): 43 to 164 s each on 8 vCPUs (AMD EPYC).", "rev-vdW-DF2 single point, with a search for lower electronic states, 8 runs (144 to 148 atoms): 43 to 117 s each on 16 vCPUs (AMD EPYC, Intel Xeon 6975P-C).", "RPBE single point, with a search for lower electronic states, 8 runs (144 to 148 atoms): 31 to 111 s each on 16 vCPUs (AMD EPYC, Intel Xeon 6975P-C, Intel Xeon Platinum 8488C).", "HSE06-D3(BJ) single point, with a search for lower electronic states, 5 runs (144 to 148 atoms): 18 to 25 s each on one H100.", "ωB97M-V single point, with a search for lower electronic states, 2 runs (144 atoms): 36 to 44 s each on one H200.", "ωB97M-V single point, with a search for lower electronic states, 6 runs (144 to 148 atoms): 37 to 47 s each on one H100.", "r²SCAN+rVV10 force constants by finite differences in the DFT code, 8 runs (144 to 148 atoms): 532 to 3,586 s each on 16 vCPUs (AMD EPYC, AMD EPYC 9755, Intel Xeon 6975P-C).", "r²SCAN+rVV10 force constants by finite differences in the DFT code, 2 runs (4 atoms): 74 to 127 s each on 8 vCPUs (AMD EPYC).", "HSE06-D3(BJ) single point, with a search for lower electronic states, 3 runs (144 atoms): 15 to 18 s each on one H200.", "rev-vdW-DF2 single points on 4 structures in the DFT code, with a search for lower electronic states (148 atoms): 356 s on 16 vCPUs (Intel Xeon 6975P-C).", "RPBE single points on 4 structures in the DFT code, with a search for lower electronic states (148 atoms): 294 s on 16 vCPUs (Intel Xeon 6975P-C).", "HSE06-D3(BJ) single points on 4 structures in the DFT code, with a search for lower electronic states (148 atoms): 70 s on one H100.", "ωB97M-V single points on 4 structures in the DFT code, with a search for lower electronic states (148 atoms): 177 s on one H100.", "search for bound states with the learned potential PET-MAD and D3(BJ) (148 atoms): 336 s on 16 vCPUs (AMD EPYC).", "search for low forms with the learned potential PET-MAD and D3(BJ) (144 atoms): 1,253 s on 16 vCPUs (Intel Xeon).", "r²SCAN+rVV10 relaxation of a molecule in the DFT code, with the learned potential OrbMol-v2 choosing the steps, 2 runs (4 atoms): 31 to 32 s each on 16 vCPUs (AMD EPYC)."]}